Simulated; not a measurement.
{"formula": "Sr4PdO6", "space_group": "R-3c", "property": "effective masses", "method": {"name": "r²SCAN without spin–orbit coupling or phonons, as the bare bands' conductivity masses, averaged over each edge's carriers at 300 K", "program": "The DFT code and BoltzTraP2 26.3.1"}, "notes": ["A carrier's mass is the harmonic mean over directions.", "The distance to the next band is the least at one k-point, among the states within 0.1 eV of the edge.", "The remaining notes are on the crystal's structure and ground state.", "In our tests on compounds of Rh, Ir, Pd, Pt or Au with oxygen or a halogen, the gap in r²SCAN was typically 30 to 50% narrower than HSE06's, which may itself be too wide."], "caution": "Some of these results are doubtful; see the notes after them.", "values": {"electron_mass_mₑ": 3.3, "electron_masses_by_direction_mₑ": {"in the ab plane": 3.1, "along c": 3.8}, "electron_density_of_states_mass_mₑ": 6.4, "effective_density_of_conduction_states_at_300_K_per_cm3": 4e+20, "conduction_bottom_at": "Γ", "distance_to_the_next_conduction_band_eV": 0.0, "hole_mass_mₑ": 2.0, "hole_masses_by_direction_mₑ": {"in the ab plane": 2.3, "along c": 1.7}, "hole_density_of_states_mass_mₑ": 2.0, "effective_density_of_valence_states_at_300_K_per_cm3": 6.9e+19, "valence_top_at": "Γ", "distance_to_the_next_valence_band_eV": 0.19}, "structure": {"cell": {"a": 9.725, "c": 11.901}, "sites": [["Sr", "6a", 0, 0, 0.25], ["Sr", "18e", 0.3696, 0, 0.25], ["Pd", "6b", 0, 0, 0], ["O", "36f", 0.0271, 0.1848, 0.4004]], "relaxed_in": "r²SCAN", "starting_structure": "a calculated one from the Materials Project"}, "ground_state": {"method": "r²SCAN", "program": "dft", "energy_above_hull_meV_per_atom": 0, "magnetic_order": "none"}, "notes_on_the_results": {"notes": ["Two bands meet at the conduction bottom."], "on_the_method": {"known_error": "We have no test on bands as narrow as its electrons', whose masses depend strongly on the functional, and whose real carriers often hop as small polarons."}}, "run_times": {"this_property": ["r²SCAN single point with band energies, 5 runs (22 atoms, 32 k-points): from 7 s (bands at 28 k-points) to 92 s (bands at 320 k-points) on 16 vCPUs, summing to 3.5 min.", "BoltzTraP2, band interpolation and Boltzmann transport (22 atoms, 10 bands, 425 irreducible k-points): 4 s on 4 vCPUs (AMD EPYC).", "Together these used 56 vCPU-minutes."]}}